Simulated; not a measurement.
{"formula": "Bi3ScO7", "space_group": "C222_1", "property": "relaxed structure and formation energy", "method": {"name": "r²SCAN", "program": "dft", "known_error": "On oxides and halides in our tests, it missed measured formation enthalpies by 0.07 eV per atom and volumes by 1% on average. Its competing phases and elements may have used one too. Put on one zero, their energies agreed within 0.13 meV per atom in nine of ten, but about one magnetic run in fifty ended in another state."}, "notes": ["A learned potential took the relaxation's first steps, and DFT finished it. No distortion of lower symmetry was looked for, except any that an order of spins or orbitals brings, so the crystal may be unstable against one.", "The values with spin–orbit coupling rest on a further run, with no atom moved. All the others leave it out. In our tests on four compounds of Pb, formation energies lay 0.12 eV per atom below measured enthalpies on average without the coupling, and 0.03 below with it.", "The hull is built from a list of measured and predicted phases of these elements, in the same method. Most of those were relaxed by a learned potential and then loosely by DFT, which in a few left the potential's cell as it was.", "In our tests the cohesive energies of 22 transition metals missed by 0.4 eV per atom on average, and a compound carries its elements' errors in proportion.", "Without spin–orbit coupling, which lowers free atoms of Tl, Pb, Bi and Po, the cohesive energy is too high.", "A label such as Bi1 counts that element's sites, in the structure's order.", "The formation energy is relative to rhombohedral Bi, hcp Sc (ferromagnetic in r²SCAN, unlike the real metal; the moments lower that metal by about 40 meV per Sc atom) and O₂ molecules.", "Our list of phases has no other structure of this formula, so none was compared."], "caution": "Some of these results are doubtful; see the notes after them.", "structure": {"cell": {"a": 7.759, "b": 10.566, "c": 7.603}, "sites": [["Bi", "4a", 0.0443, 0, 0], ["Bi", "8c", 0.231, 0.2663, 0.7655], ["Sc", "4a", 0.5089, 0, 0], ["O", "4b", 0, 0.148, 0.25], ["O", "4b", 0, 0.5857, 0.25], ["O", "4b", 0, 0.8496, 0.25], ["O", "8c", 0.1937, 0.3584, 0.0417], ["O", "8c", 0.2146, 0.386, 0.445]], "relaxed_in": "r²SCAN", "before_relaxation": {"source": "a calculated one from the Alexandria database", "space_group": "C222_1", "cell": {"a": 7.851, "b": 10.697, "c": 7.639}, "sites": [["Bi", "4a", 0.0407, 0, 0], ["Bi", "8c", 0.2307, 0.267, 0.7631], ["Sc", "4a", 0.5077, 0, 0], ["O", "4b", 0, 0.1457, 0.25], ["O", "4b", 0, 0.5848, 0.25], ["O", "4b", 0, 0.8517, 0.25], ["O", "8c", 0.1954, 0.3616, 0.041], ["O", "8c", 0.2145, 0.3837, 0.452]]}}, "values": {"formation_energy_eV_per_atom": -1.684, "energy_above_hull_meV_per_atom": 91, "cohesive_energy_eV_per_atom": 4.48, "band_gap_eV": 0.0, "states_at_fermi_level_per_eV_per_atom": 0.07, "unenhanced_sommerfeld_coefficient_mJ_per_K2_per_mol_of_atoms": 0.16, "density_g_per_cm3": 8.35, "volume_Å3_per_atom": 14.17, "magnetic_order": "none", "formation_energy_with_spin_orbit_eV_per_atom": -1.552, "band_gap_with_spin_orbit_eV": 0.0, "states_at_fermi_level_with_spin_orbit_per_eV_per_atom": 0.06, "dimensions_of_bonding": 3, "is_polar": false, "nearest_neighbours_Å": {"Sc–O": 2.1, "Bi–O": 2.15}, "neighbours": {"Bi1": "6 O (2 at 2.26, 2 at 2.49 and 2 at 2.50 Å)", "Bi2": "7 O (6 at 2.15 to 2.38 and 1 at 2.75 Å)", "Sc": "6 O (2 at 2.10, 2 at 2.11 and 2 at 2.15 Å) [ScO₆ octahedron, angles 73 to 101°]", "O1": "4 Bi (2 at 2.28 and 2 at 2.49 Å)", "O2": "2 Sc at 2.11 Å (129° apart) and 2 Bi at 2.38 Å", "O3": "4 Bi (2 at 2.17 and 2 at 2.50 Å, the nearest two 111° apart)", "O4": "1 Sc at 2.10 Å and 2 Bi at 2.23 and 2.33 Å", "O5": "3 Bi (1 at 2.15, 1 at 2.26 and 1 at 2.75 Å) and 1 Sc at 2.15 Å"}, "shortest_distances_of_other_pairs_Å": {"Bi–Sc": 3.5, "Bi–Bi": 3.59, "Sc–Sc": 3.8}, "lowest_mixture_of_other_formulas": [{"formula": "Bi4O7", "space_group": "P-1", "share_of_atoms": 0.5, "formation_energy_eV_per_atom": -1.197, "structure_is_from": "the Materials Project"}, {"formula": "BiO2", "space_group": "C2/c", "share_of_atoms": 0.273, "formation_energy_eV_per_atom": -1.1, "structure_is_from": "the Materials Project"}, {"formula": "Sc2O3", "space_group": "Ia-3", "share_of_atoms": 0.227, "formation_energy_eV_per_atom": -3.857, "structure_is_from": "the Materials Project"}], "energy_above_that_mixture_meV_per_atom": 91}, "notes_on_the_results": {"notes": ["The states at the Fermi level are averaged over about 0.1 eV. Its bands overlap so little that this average may be what gives it most of them, so they and the Sommerfeld coefficient are only rough.", "Through its 6 O, Bi1 shares edges with 6 Bi and 1 Sc, and corners with 4 Bi (Bi–O–Bi 110 to 121°). Through its 7 O, Bi2 shares edges with 5 Bi and 2 Sc, and corners with 3 Bi and 2 Sc. Through its 6 O, Sc shares edges with 5 Bi, and corners with 4 Bi and 2 Sc (Sc–O–Sc 129°).", "No lower state came from starting with parallel spins.", "It has no gap, as the valence and conduction bands overlap, by at least 0.08 eV.", "With spin–orbit coupling it has no gap, as the valence and conduction bands overlap by at least 0.06 eV. Without it there is none, as they overlap by at least 0.08 eV. The two overlaps come from different k-points, so a change in them needn't all be the coupling's.", "Its bands, in r²SCAN, touch or overlap only slightly, and that functional can close a real gap."]}, "run_times": {"relaxation_and_ground_state": ["The learned potential PET-MAD, first guess at the structure, which DFT may not use (22 atoms): 13 s on 4 vCPUs (Intel Xeon).", "r²SCAN single point, 4 runs (22 atoms): from 20 s (60 k-points, light settings) to 53 s (60 k-points, spin-polarised, light settings) on 4 vCPUs, summing to 2.4 min.", "r²SCAN single point (22 atoms, 300 k-points): 24 s on 16 vCPUs (AMD EPYC).", "r²SCAN relaxation (22 atoms, 128 k-points, 7 steps): 23 s on 16 vCPUs (AMD EPYC).", "r²SCAN single point with band energies, 3 runs (22 atoms, 144 k-points): from 17 s (bands at 9 k-points) to 81 s (bands at 414 k-points) on 16 vCPUs (AMD EPYC), summing to 2.0 min.", "r²SCAN single point with density of states (22 atoms, 64 k-points, 512-point k-mesh for the density of states): 19 s on 16 vCPUs (AMD EPYC).", "r²SCAN+SOC single point with density of states (22 atoms, 64 k-points, 512-point k-mesh for the density of states): 71 s on 16 vCPUs (AMD EPYC).", "r²SCAN+SOC single point with band energies (22 atoms, 64 k-points, bands at 11 k-points): 42 s on 16 vCPUs (AMD EPYC).", "Together these used 90 vCPU-minutes."]}}